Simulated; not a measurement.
{"formula": "Ca2MgZn3Ge4", "space_group": "P-4m2", "property": "electric field gradients and quadrupole couplings", "method": {"name": "r²SCAN", "program": "dft", "known_error": "In our tests on 74 crystals, 83 quadrupole couplings of various elements lay typically 10% from the measured ones, and within 25% four times in five, though small ones can be far off."}, "notes": ["The gradients are for atoms at rest. Vzz is the tensor's principal value of largest size. A coupling is the size of eQVzz/h, for the isotope's tabulated quadrupole moment Q (Stone, IAEA, INDC(NDS)-0833, 2021). A site's number counts its element's sites in the structure's order."], "caution": "Some of these results are doubtful; see the notes after them.", "structure": {"cell": {"a": 4.282, "c": 10.803}, "sites": [["Ca", "2g", 0, 0.5, 0.2581], ["Mg", "1a", 0, 0, 0], ["Zn", "1b", 0.5, 0.5, 0], ["Zn", "2g", 0, 0.5, 0.6331], ["Ge", "1c", 0.5, 0.5, 0.5], ["Ge", "1d", 0, 0, 0.5], ["Ge", "2g", 0, 0.5, 0.8566]], "relaxed_in": "r²SCAN", "starting_structure": "a calculated one from the Alexandria database"}, "values": {"sites": {"Ca": {"Vzz_1e21_V_per_m2": 0.99, "asymmetry": 0.44, "isotope": "43Ca", "quadrupole_coupling_size_MHz": 0.973, "highest_NQR_line_MHz": 0.204}, "Mg": {"Vzz_1e21_V_per_m2": -0.78, "asymmetry": 0.0, "isotope": "25Mg", "quadrupole_coupling_size_MHz": 3.76, "highest_NQR_line_MHz": 1.13}, "Zn1": {"Vzz_1e21_V_per_m2": -0.78, "asymmetry": 0.0, "Vzz_axis": "along c", "isotope": "67Zn", "quadrupole_coupling_size_MHz": 2.31, "highest_NQR_line_MHz": 0.692}, "Zn2": {"Vzz_1e21_V_per_m2": -3.19, "asymmetry": 0.07, "Vzz_axis": "along c (towards a neighbouring Ge)", "isotope": "67Zn", "quadrupole_coupling_size_MHz": 9.4, "highest_NQR_line_MHz": 2.82}, "Ge1": {"Vzz_1e21_V_per_m2": -11.6, "asymmetry": 0.0, "isotope": "73Ge", "quadrupole_coupling_size_MHz": 54.9, "highest_NQR_line_MHz": 9.15}, "Ge2": {"Vzz_1e21_V_per_m2": -12.7, "asymmetry": 0.0, "isotope": "73Ge", "quadrupole_coupling_size_MHz": 60.2, "highest_NQR_line_MHz": 10.0}, "Ge3": {"Vzz_1e21_V_per_m2": -5.91, "asymmetry": 0.58, "isotope": "73Ge", "quadrupole_coupling_size_MHz": 28.0, "highest_NQR_line_MHz": 4.54}}}, "ground_state": {"method": "r²SCAN", "program": "dft", "energy_above_hull_meV_per_atom": 28, "magnetic_order": "none"}, "notes_on_the_results": {"notes": ["At Ca, Mg, Ge1, Ge2 and Ge3, a coarser mesh of k-points may change the gradient by up to a quarter, or by 0.04 × 10²¹ V/m² where it is small."]}, "run_times": {"this_property": ["r²SCAN single point with electric field gradients, 2 runs (10 atoms): 16 s (968 k-points) and 25 s (1,960 k-points) on 16 vCPUs (AMD EPYC)."]}}